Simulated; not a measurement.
{"formula": "Cr2SiB2", "space_group": "Cmmm", "property": "relaxed structure and formation energy", "method": {"name": "r²SCAN", "program": "dft", "known_error": "On alloys and other crystals with few anions or none in our tests, it missed measured formation enthalpies by 0.05 eV per atom and volumes by 1.5% on average. Its competing phases and elements may have used any of our builds. Put on one zero, their energies agreed within 0.13 meV per atom in nine of ten, but about one magnetic run in fifty ended in another state."}, "notes": ["A learned potential took the relaxation's first steps, and DFT finished it. No distortion of lower symmetry was looked for, except any that an order of spins or orbitals brings, so the crystal may be unstable against one.", "The hull is built from a list of measured and predicted phases of these elements, in the same method. Most of those were relaxed by a learned potential and then loosely by DFT, which in a few left the potential's cell as it was.", "In our tests the cohesive energies of 22 transition metals missed by 0.4 eV per atom on average, and a compound carries its elements' errors in proportion.", "The states at the Fermi level are averaged over about 0.1 eV.", "Our list of phases has no other structure of this formula, so none was compared.", "r²SCAN puts the magnetic metals Cr, Fe and Co too low in energy beside many of their compounds, so one that has been made can seem unstable, most of all where that element is among its competing phases. In our tests, the formation energies of CoSb, Co₂P, Zr₂Co, HfCo₂, FeGe, FeSi and Cr₃Si lay about 0.1 to 0.2 eV per atom above measured ones, but those of Pt's alloys with Cr or Fe (CrPt₃, FePt, FePt₃ and Fe₃Pt) lay about as far below."], "values": {"formation_energy_eV_per_atom": -0.325, "energy_above_hull_meV_per_atom": 30, "cohesive_energy_eV_per_atom": 5.13, "band_gap_eV": 0.0, "states_at_fermi_level_per_eV_per_atom": 0.29, "unenhanced_sommerfeld_coefficient_mJ_per_K2_per_mol_of_atoms": 0.67, "density_g_per_cm3": 5.84, "volume_Å3_per_atom": 8.75, "magnetic_order": "none", "dimensions_of_bonding": 3, "is_polar": false, "nearest_neighbours_Å": {"B–B": 1.73, "Si–B": 2.12, "Cr–B": 2.16}, "neighbours": {"Cr": "6 B (4 at 2.16 and 2 at 2.18 Å), 4 Si at 2.51 Å and 7 Cr (2 at 2.73, 1 at 2.89 and 4 at 2.90 Å)", "Si": "2 B at 2.12 Å (180° apart) and 8 Cr at 2.51 Å", "B": "2 B at 1.73 Å (114° apart), 1 Si at 2.12 Å and 6 Cr (4 at 2.16 and 2 at 2.18 Å)"}, "shortest_distances_of_other_pairs_Å": {"Si–Si": 2.9}, "lowest_mixture_of_other_formulas": [{"formula": "CrB", "space_group": "I4_1/amd", "share_of_atoms": 0.4, "formation_energy_eV_per_atom": -0.424, "structure_is_from": "the Materials Project"}, {"formula": "CrB2", "space_group": "P6/mmm", "share_of_atoms": 0.3, "formation_energy_eV_per_atom": -0.351, "structure_is_from": "the Materials Project"}, {"formula": "CrSi2", "space_group": "I4/mmm", "share_of_atoms": 0.3, "formation_energy_eV_per_atom": -0.267, "structure_is_from": "the Materials Project"}], "energy_above_that_mixture_meV_per_atom": 30}, "structure": {"cell": {"a": 2.899, "b": 10.392, "c": 2.903}, "sites": [["Cr", "4i", 0, 0.1389, 0], ["Si", "2c", 0.5, 0, 0.5], ["B", "4j", 0, 0.2957, 0.5]], "relaxed_in": "r²SCAN", "before_relaxation": {"source": "a calculated one, made by putting other elements into a structure from the Materials Project or the Crystallography Open Database and relaxing it with the learned potential PET-OMat", "space_group": "Cmmm", "cell": {"a": 2.919, "b": 10.401, "c": 2.944}, "sites": [["Cr", "4i", 0, 0.1386, 0], ["Si", "2c", 0.5, 0, 0.5], ["B", "4j", 0, 0.2954, 0.5]]}}, "notes_on_the_results": {"notes": ["The formation energy is relative to antiferromagnetic bcc Cr, diamond Si and α-rhombohedral B.", "The CrSi₂ in the mixture lies 21 meV per atom below a measured form, which is in space group P6_422 (COD 1532201).", "The relaxed crystal is itself among the listed phases, one from OQMD.", "No lower state came from starting with parallel or opposed spins.", "It has no gap, as the valence and conduction bands overlap, by at least 0.47 eV."]}, "run_times": {"relaxation_and_ground_state": ["r²SCAN single point, 20 runs: from 3 s (5 atoms, 768 k-points, light settings) to 21 s (10 atoms, 384 k-points, spin-polarised, light settings) on 4 vCPUs, summing to 3.9 min.", "r²SCAN relaxation, 3 runs (5 atoms): from 10 s (972 k-points, 7 steps) to 33 s (768 k-points, spin-polarised, 8 steps) on 4 vCPUs (Intel Xeon 6975P-C), summing to 70 s.", "r²SCAN single point with band energies, 4 runs (5 atoms, 1,080 k-points): from 4 s (bands at 32 k-points) to 14 s (bands at 735 k-points) on 4 vCPUs, summing to 35 s.", "Together these used 22 vCPU-minutes."]}}